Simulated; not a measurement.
{"formula": "V2Fe3Ge2", "space_group": "R3m", "property": "piezoelectric response", "method": {"name": "r²SCAN, from the Berry phases and stresses of strained cells, the Born charges and the vibrations at Γ, at 0 K", "program": "dft", "known_error": "In our tests of r²SCAN on three crystals like wurtzite, d₃₃ was 2 to 20% from the measured one, and a soft crystal's coefficients, or those whose electrons' and atoms' parts largely cancel, can be much further off."}, "notes": ["The coefficients are the independent ones of one domain, in Voigt's notation, with x along a and y in the plane of a and b. e is for a held strain, and d for a free crystal.", "The remaining notes are on the crystal's structure and ground state.", "r²SCAN puts the magnetic metals Cr, Fe and Co too low in energy beside many of their compounds, so one that has been made can seem unstable, most of all where that element is among its competing phases.", "In an intermetallic compound, boride, carbide or silicide of a transition metal, the gap in r²SCAN can be too wide as well as too narrow."], "structure": {"cell": {"a": 3.95, "c": 19.143}, "sites": [["V", "3a", 0, 0, 0], ["V", "3a", 0, 0, 0.4904], ["Fe", "3a", 0, 0, 0.1227], ["Fe", "3a", 0, 0, 0.6177], ["Fe", "3a", 0, 0, 0.8707], ["Ge", "3a", 0, 0, 0.2522], ["Ge", "3a", 0, 0, 0.7414]], "relaxed_in": "r²SCAN", "starting_structure": "a calculated one from the Open Quantum Materials Database"}, "values": {"largest_longitudinal_e_C_per_m2": 2.36, "largest_longitudinal_d_pC_per_N": 9.7, "largest_shear_d_pC_per_N": 17.9, "size_of_hydrostatic_d_pC_per_N": 0.3, "largest_longitudinal_g_mV_m_per_N": 13.5, "largest_thickness_coupling_k2_percent": 2.0, "largest_shear_thickness_coupling_k2_percent": 4.5, "largest_clamped_film_e31f_C_per_m2": 2.8, "largest_harvesting_figure_GPa": 11.1, "e_C_per_m2": {"e15": 0.8, "e22": 2.02, "e31": 0.74, "e33": -1.17}, "d_pC_per_N": {"d15": 7.4, "d22": 8.1, "d31": 2.5, "d33": -4.7}, "elastic_constants_GPa": {"C11": 400, "C12": 151, "C13": 136, "C33": 395, "C44": 113, "C14": 2.5}}, "ground_state": {"method": "r²SCAN", "program": "dft", "energy_above_hull_meV_per_atom": 86, "magnetic_order": "none"}, "notes_on_the_results": {"notes": ["The longitudinal e is largest in size along (x, y, z) = (0.00, 0.96, 0.27), at +2.36 C/m². Of that, +0.58 comes from the electrons with the atoms held, and +1.78 from the atoms' shifts.", "A plate's most nearly longitudinal thickness vibration has a coupling k² of up to 2.0%, with the plate's normal along (x, y, z) = (0.00, 0.95, 0.30). Along it, the static permittivity with the cell held is 76.8, and the stiffness against stretching is 392 GPa. A shear thickness vibration's k² is up to 4.5%, with the normal along a.", "In a film that its substrate holds in the plane, the transverse coefficient e₃₁,f, which is the charge on its faces for a stretch in the plane, is up to 2.80 C/m² in size, with the film's normal along (x, y, z) = (0.00, 1.00, 0.03). The harvesting figure e₃₁,f²/ε is up to 11.1 GPa, with the normal along (x, y, z) = (0.00, 1.00, 0.03), where the film's relative permittivity is 79.5.", "In size, the largest longitudinal d is 9.7 pC/N, along (x, y, z) = (0.00, 0.96, 0.28). The largest voltage coefficient g of a plate with electrodes on its faces, which is d over the free crystal's permittivity, both along its normal, is 13.5 mV m/N, along (x, y, z) = (0.00, 0.95, 0.30). The largest shear coefficient of any cut is 17.9 pC/N in size, with the field along a, and the shear in a plane that contains the field. The hydrostatic coefficient, which is the polarisation that an equal pressure on all sides gives, is 0.3 pC/N in size. For a field along the polar axis, in whichever sense gives the larger result, the least of the three principal strain coefficients is −2.5 pC/N."]}, "run_times": {"this_property": ["r²SCAN DFPT Γ-point phonons, permittivity and Born charges with their ground state (7 atoms, 256 k-points, 256-point k-mesh for the field's response in a reduced basis): 8.3 min on 16 vCPUs (AMD EPYC).", "r²SCAN single point with Berry-phase polarisation (7 atoms, 12×12×12 k-mesh): 2.6 min on 4 vCPUs (Intel Xeon).", "r²SCAN single point with Berry-phase polarisation, 4 runs (7 atoms, 12×12×12 k-mesh): 73 s to 2.0 min each on 16 vCPUs, summing to 6.3 min.", "Together these used 4.1 vCPU-hours."]}}